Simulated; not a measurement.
{"formula": "CoTiV4O12", "space_group": "C2", "property": "refractive index and optical absorption", "method": {"name": "r²SCAN+U by independent particles, moved to HSE06's gap, without excitons, local fields, phonons or spin–orbit coupling", "program": "dft", "known_error": "We have no test on magnets, and in our tests on 54 other crystals with direct gaps over 1.2 eV, it missed the refractive index measured below the gap by 3% on average."}, "notes": ["HSE06 can hold up moments and open a false gap in a compound that is really a metal, as many with one d electron or a mixed valence are.", "The onsets share the error of HSE06's gap. In our tests on 44 magnetic insulators of 3d metals, HSE06 missed the measured gap, mostly an edge of absorption, by 0.7 eV on average, and was usually too wide.", "Coordinates of k are in the reciprocal axes of the conventional cell.", "The remaining notes are on the crystal's structure and ground state.", "In our tests on oxides, the gap in r²SCAN with a U missed measured ones by 0.5 eV on average, and was about as often too wide as too narrow.", "r²SCAN+U can choose the wrong magnetic order, or give one to a crystal that really has none."], "caution": "Some of these results are doubtful; see the notes after them.", "structure": {"cell": {"a": 10.45, "b": 8.943, "c": 5.51, "beta": 109.31}, "sites": [["Co", "2a", 0, -0.0037, 0], ["Ti", "2b", 0, 0.1627, 0.5], ["V", "4c", 0.2137, 0.6853, 0.0438], ["V", "4c", 0.2193, 0.4776, 0.5703], ["O", "4c", 0.1023, 0.019, 0.3913], ["O", "4c", 0.1117, 0.1629, 0.869], ["O", "4c", 0.1284, 0.3209, 0.4683], ["O", "4c", 0.1471, 0.6183, 0.7357], ["O", "4c", 0.16, 0.5848, 0.25], ["O", "4c", 0.177, 0.8722, 0.0672]], "relaxed_in": "r²SCAN+U (U = 2.3 eV on Co, 1.4 eV on Ti and 1 eV on V)", "starting_structure": "a calculated one from the Alexandria database"}, "values": {"refractive_index_at_long_wavelengths": 2.15, "electronic_permittivity": 4.62, "refractive_index_at_589_nm": 2.26, "refractive_index_at_589_nm_by_polarisation": {"at 45° from a": 2.18, "at 26° from c": 2.28, "along b": 2.32}, "birefringence_at_long_wavelengths": 0.116, "birefringence_at_589_nm": 0.145, "abbe_number": null, "onset_of_direct_absorption_at_1_per_μm_eV": 2.68, "onset_above_band_gap_eV": 0.21, "onset_of_direct_absorption_at_10_per_μm_eV": 4.16, "direct_absorption_at_589_nm_per_μm": 0, "efficiency_of_an_ideal_solar_cell_0.5_μm_thick_by_direct_absorption_percent": 9.3}, "ground_state": {"method": "r²SCAN+U", "program": "dft", "energy_above_hull_meV_per_atom": 59, "magnetic_order": "ferrimagnetic", "kind_of_order_is_decided_in_this_method": false}, "notes_on_the_results": {"notes": ["Every transition is moved up by 1.29 eV, which makes the least direct gap 2.47 eV, as in HSE06. That is also its band gap.", "The transition across r²SCAN+U's least direct gap, at the zone-boundary point k = (0, 0, 0.5), is weak: its Kane energy 2|p|²/m is 0.01 eV, as a mean over polarisations. The first transition at that point whose mean Kane energy is 1 eV or more lies 2.81 eV higher.", "The polarisations' onsets lie close together: their spread, from where one reaches 1 per μm to where all do, is 0.07 eV.", "Up to 9 eV, the mean ε₂, smoothed by 0.1 eV, has peaks of 1.1 at 3.4 eV and 5.9 at 5.5 eV.", "The mean index rises by 0.1320 from 656 to 486 nm, for an Abbe number of 9.6, which doesn't count, since the crystal absorbs at or near those wavelengths.", "Sunlight (AM1.5G) offers 6.6 mA/cm² above the band gap of 2.47 eV, of which a film 500 nm thick on a mirror, with no reflection at its front, absorbs 4.7. With only the radiative loss of a perfect absorber with that gap, a film's efficiency would be 9.3%. That is as uncertain as the absorption near the edge.", "The shift exceeds the gap that it corrects, so the strength of the absorption near the edge is uncertain. Where that absorption is strong, the index is uncertain too, even at long wavelengths. In a magnet one shift for all transitions is crude, and those within an ion's own shell, which colour many such crystals, are missing.", "The remaining notes are on the crystal's structure and ground state.", "The magnetic order is undecided, since the lowest states are too close to rank with confidence."]}, "run_times": {"this_property": ["HSE06 single point with band energies (18 atoms, 36 k-points, bands at 6 k-points, spin-polarised): 59 s on 16 vCPUs (AMD EPYC).", "r²SCAN+U single point with independent-particle optics (18 atoms, 168 k-points, 160 bands, k·p interpolation between the k-points, spin-polarised): 68 s on 16 vCPUs (AMD EPYC).", "r²SCAN+U single point with independent-particle optics (18 atoms, 168 k-points, 1 k-point for the optics, 54 empty bands, spin-polarised): 97 s on 16 vCPUs (AMD EPYC).", "Together these used 60 vCPU-minutes."]}}